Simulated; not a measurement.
{"formula": "BaIrAl2", "space_group": "R3m", "property": "orbital make-up of the electronic states", "method": {"name": "r²SCAN, with Löwdin's projections of the states", "program": "our DFT code", "known_error": "In our tests on 61 crystals, our DFT code and VASP agreed within 0.05 eV on a centre and 1 point on a share nine times in ten, but another choice of orbitals often changes a share by 10 to 60% of itself, and typically moves a centre by 0.1 eV, or by 0.3 for an early metal's d and 0.7 for a metal's p."}, "notes": ["Our DFT code projects the states on free atoms' orbitals, made orthogonal by Löwdin's method, and our own script averages over energy, so counts and shares are approximate.", "A shell's centre is the mean energy of the middle 80% of its filled states, over all its element's atoms, and its marks are the means around their 10% and 90% points. Its count includes its share of the bonds, so a formally empty shell has one too.", "Energies are from the Fermi level, and states are counted down to −12 eV, or −17 for Ba 5p and Al 3p. A shell may have gaps between its marks, so its centre is a mean and needn't be a level. Weight in a distant band can pull a mark far out, and the centre too.", "Densities of states are of both spins, and are converged to about 5%, except beside narrow peaks and in dips. Those at the Fermi level are averaged over about 0.1 eV, so beside a steep edge they take in its tail.", "The rest of the states lies in shells that aren't named, such as most elements' outer s, or in no orbital, as between the atoms. Most metals' empty p shells aren't projected on, so their neighbours' counts and shares take in part of that weight.", "The empty d shell of Ba is projected on for the shares, and not for the counts.", "The d shell of Ba is wide enough to take in part of the neighbours' states, so its weight at the Fermi level can be too high.", "These states are calculated without spin–orbit coupling, which would split Ba 5p and Ir 5d."], "values": {"filled_shells": {"Ba 5p": {"electrons_per_atom": 6.0, "centre_eV": -13.97, "lower_mark_eV": -14.2, "upper_mark_eV": -13.7}, "Ir 5d": {"electrons_per_atom": 8.4, "centre_eV": -2.65, "lower_mark_eV": -4.6, "upper_mark_eV": -1.4}, "Al 3p": {"electrons_per_atom": 2.4, "centre_eV": -3.15, "lower_mark_eV": -7.2, "upper_mark_eV": -0.5}}, "states_at_the_fermi_level_per_eV_per_atom": 0.42, "mean_states_per_eV_per_atom_in_ranges_from_the_fermi_level": {"−1.5 to 0 eV": 0.51, "−0.3 to 0 eV": 0.52, "0 to 0.3 eV": 0.43, "0 to 1.5 eV": 0.57}, "shares_at_the_fermi_level_percent": {"Al 3p": 43, "Ba 5d": 25, "Ir 5d": 20, "the rest": 13}, "states_at_the_fermi_level_per_eV_per_atom_of_its_element": {"Ba 5d": 0.41, "Ir 5d": 0.33, "Al 3p": 0.36}}, "structure": {"cell": {"a": 4.378, "c": 18.086}, "sites": [["Ba", "3a", 0, 0, 0], ["Ir", "3a", 0, 0, 0.1798], ["Al", "3a", 0, 0, 0.52], ["Al", "3a", 0, 0, 0.8144]], "relaxed_in": "r²SCAN", "starting_structure": "a calculated one from the Alexandria database"}, "ground_state": {"method": "r²SCAN", "program": "our DFT code", "energy_above_hull_meV_per_atom": 54, "magnetic_order": "none"}, "notes_on_the_results": {"notes": ["Within 1.5 eV of the Fermi level the density of states, per eV and atom and averaged over about 0.1 eV, is highest (1.10) at the upper end of that range. Within 1.5 eV of the Fermi level it is lowest (0.26) at +1.15 eV.", "The remaining notes are on the crystal's structure and ground state.", "The crystal lies 54 meV per atom above another structure of this formula, one built by analogy with a form of BaIrIn₂, in space group Cmcm."]}, "run_times": {"this_property": ["Our DFT code, r²SCAN single point with density of states, 2 runs (4 atoms, 10×10×10 k-mesh, 18×18×18 k-mesh for the density of states): 23 to 24 s each on 16 vCPUs (Intel Xeon).", "Of these, the runs added for the analysis of the shells (methods run: r²SCAN) used 6.1 vCPU-minutes.", "Of these, the runs added for the analysis of the Fermi level (methods run: r²SCAN) used 6.4 vCPU-minutes.", "A calculation may also rest on runs that weren't added for it."]}}